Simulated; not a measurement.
{"formula": "ErReB4", "space_group": "Pbam", "property": "relaxed structure and formation energy", "method": {"name": "r²SCAN", "program": "our DFT code", "known_error": "On compounds of trivalent lanthanides with 4f in the core in our tests, it missed measured volumes by 1.5% and five formation enthalpies by 0.1 eV per atom on average. Its competing phases and elements may have used one too. Put on one zero, their energies agreed within 0.13 meV per atom in nine of ten, but about one magnetic run in fifty ended in another state."}, "notes": ["A learned potential took the relaxation's first steps, and DFT finished it. No distortion of lower symmetry was looked for, except any that an order of spins or orbitals brings, so the crystal may be unstable against one.", "The values with spin–orbit coupling rest on a further run, with no atom moved. All the others leave it out. In our tests on six compounds, our DFT code and VASP differed by 0.01 eV per atom on average in the coupling's effect on the formation energy. The coupling's change in the states at the Fermi level is from a coarse mesh of k-points, which in our tests left it up to 0.06 per eV per atom off.", "The hull is built from a list of measured and predicted phases of these elements, in the same method. Most of those were relaxed by a learned potential and then loosely by DFT, which in a few left the potential's cell as it was.", "The states at the Fermi level are averaged over about 0.1 eV.", "A label such as B1 counts that element's sites, in the structure's order.", "The formation energy is relative to hcp Er (taken without spin, though weak 5d moments would lower it by about 20 meV per atom), hcp Re and α-rhombohedral B.", "Our list of phases has no other structure of this formula, so none was compared.", "Er is calculated as trivalent, with its 4f electrons held in the core, so their moment and levels are left out. Its PAW file is pslibrary's, regenerated with an added f projector that was set by agreement with VASP.", "Holding 4f in the core leaves false steps in formation energy from one lanthanide to the next. The energy above the hull mostly cancels these steps. A frozen 4f shell overstates the lanthanides' contraction. In our r²SCAN tests against measured cells, insulators' volumes were typically 2% too large with Pr or Nd and 1 to 2% too small with Dy to Tm, against 0.5% too large with Y, La or Lu.", "Its values with spin–orbit coupling are our DFT code's without it, plus the changes that VASP finds in r²SCAN, since our DFT code can't add it with our PAW files that hold 4f electrons in the core."], "values": {"formation_energy_eV_per_atom": -0.669, "energy_above_hull_meV_per_atom": 0, "band_gap_eV": 0.0, "states_at_fermi_level_per_eV_per_atom": 0.25, "unenhanced_sommerfeld_coefficient_mJ_per_K2_per_mol_of_atoms": 0.6, "density_g_per_cm3": 10.79, "volume_Å3_per_atom": 10.18, "magnetic_order_without_4f_moments": "none", "formation_energy_with_spin_orbit_eV_per_atom": -0.658, "band_gap_with_spin_orbit_eV": 0.0, "states_at_fermi_level_with_spin_orbit_per_eV_per_atom": 0.24, "dimensions_of_bonding": 3, "is_polar": false, "nearest_neighbours_Å": {"B–B": 1.73, "Re–B": 2.31, "Er–B": 2.64}, "neighbours": {"Er": "14 B at 2.64 to 2.79 Å, 4 Re (2 at 3.01, 1 at 3.07 and 1 at 3.09 Å) and 2 Er at 3.59 Å", "Re": "10 B at 2.31 to 2.37 Å, 1 Re at 2.55 Å and 4 Er (2 at 3.01, 1 at 3.07 and 1 at 3.09 Å)", "B1": "3 B (1 at 1.75, 1 at 1.80 and 1 at 1.84 Å), 2 Re at 2.35 Å and 4 Er (2 at 2.70 and 2 at 2.79 Å)", "B2": "3 B (1 at 1.73, 1 at 1.74 and 1 at 1.75 Å), 4 Re (2 at 2.36 and 2 at 2.37 Å) and 2 Er at 2.64 Å", "B3": "3 B (1 at 1.73, 1 at 1.77 and 1 at 1.82 Å), 2 Re at 2.35 Å and 4 Er (2 at 2.74 and 2 at 2.75 Å)", "B4": "3 B (1 at 1.80, 1 at 1.82 and 1 at 1.84 Å), 2 Re at 2.31 Å and 4 Er (2 at 2.72 and 2 at 2.78 Å)"}, "lowest_mixture_of_other_formulas": [{"formula": "Er2ReB6", "space_group": "Pbam", "share_of_atoms": 0.75, "formation_energy_eV_per_atom": -0.74, "structure_is_from": "the Materials Project"}, {"formula": "ReB2", "space_group": "P6_3/mmc", "share_of_atoms": 0.25, "formation_energy_eV_per_atom": -0.459, "structure_is_from": "the Materials Project"}], "energy_above_that_mixture_meV_per_atom": 0}, "structure": {"cell": {"a": 5.931, "b": 11.47, "c": 3.59}, "sites": [["Er", "4g", 0.1266, 0.15, 0], ["Re", "4g", 0.1334, 0.4127, 0], ["B", "4h", 0.0224, 0.6926, 0.5], ["B", "4h", 0.1142, 0.5477, 0.5], ["B", "4h", 0.1362, 0.9688, 0.5], ["B", "4h", 0.2117, 0.8151, 0.5]], "relaxed_in": "r²SCAN", "before_relaxation": {"source": "a calculated one from the Materials Project", "space_group": "Pbam", "cell": {"a": 5.947, "b": 11.501, "c": 3.605}, "sites": [["Er", "4g", 0.1271, 0.1499, 0], ["Re", "4g", 0.1336, 0.4122, 0], ["B", "4h", 0.0204, 0.693, 0.5], ["B", "4h", 0.1136, 0.5478, 0.5], ["B", "4h", 0.1357, 0.969, 0.5], ["B", "4h", 0.2101, 0.8152, 0.5]]}}, "notes_on_the_results": {"notes": ["The relaxed crystal is itself among the listed phases, one from the Materials Project, and the Materials Project or the COD lists a sample in its space group.", "No lower state came from starting with parallel or opposed spins."]}, "run_times": {"relaxation_and_ground_state": ["The learned potential PET-OMat, first guess at the structure, which DFT may not use (24 atoms): 8 s on 4 vCPUs (AMD EPYC).", "Our DFT code, r²SCAN single point, 3 runs (24 atoms): from 19 s (48 k-points, spin-polarised) to 19 s (144 k-points, light settings) on 4 vCPUs (AMD EPYC), summing to 57 s.", "Our DFT code, r²SCAN single point, 9 runs: from 11 s (24 atoms, 150 k-points, spin-polarised, light settings) to 37 s (48 atoms, 72 k-points, spin-polarised, light settings) on 16 vCPUs (AMD EPYC), summing to 2.8 min.", "Our DFT code, r²SCAN relaxation (24 atoms, 160 k-points, 7 steps): 15 s on 16 vCPUs (AMD EPYC).", "Our DFT code, r²SCAN single point with band energies (24 atoms, 210 k-points, bands at 179 k-points): 19 s on 16 vCPUs (AMD EPYC)."]}}